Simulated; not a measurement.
{"material": "Hf0.5Zr0.5O2 with Sn on 6.25% of the cation sites, as a (001) film at 0% biaxial strain", "series": ["Hf0.5Zr0.5O2 with 2 X on cation sites, in a cell of 32 formula units, as a (001) film at 0% strain: the element X changes", "Fluorite oxides with 2 Sn on cation sites, in a cell of 32 formula units, as a (001) film at 0% strain: the host changes", "Hf0.5Zr0.5O2 with 2 Sn on cation sites, in a cell of 32 formula units, as a (001) film: the strain changes"], "method": "Plane-wave PAW DFT in our DFT code, with static nuclei, in a neutral periodic cell of 32 formula units, Hf15Zr15Sn2O64. Structures were searched with the learned potential PET-MAD, which also proposed the steps, and relaxed on r²SCAN+rVV10's forces at the k-point (¼, ¼, ¼). Values in r²SCAN, PBEsol and LDA are each relaxed again in that functional, on its own lattice, and HSE06's are single points on the r²SCAN+rVV10 structures. Energies, gaps and charges are taken on four k-points that include Γ, after a search for lower electronic states, which also tries spin in the main method, and in the others if the gap is narrow. A gap is between the last filled and the first empty level there, a defect's included. The smooth cutoff is centred at 570 eV, or 510 eV in HSE06. The film is a bulk cell with no surfaces, whose plane is held at this strain from the same composition's stress-free polar phase (positive is tensile). It can stretch and shear out of that plane. The polar phase's long axis is a, its polar and spacer layers alternate along b, and its polar axis is c. Space groups are those of the pure oxides. The starting state was tested for a plateau by relaxing its atoms further, towards 0.001 eV/Å, and then its cell if they moved, and any fall of over 0.5 meV per formula unit was kept. The reversed states and any minimum on a route weren't tested so. The cations are in one fixed quasi-random arrangement. Coordinations are Hoppe's effective ones, with their weighted bond lengths. The dopants' and vacancies' sites aren't searched again in the reversed state, so it can differ in energy. Uniform reversal is a climbing elastic band on which the rows of anions along c are held in step, as is the ions' net shift along a and b. The atoms are otherwise free. A barrier is its top over the starting state. That top wasn't tested for a second unstable direction, so a lower way may lie beside it. The polarisation is half the charge that a reversal moves along c, by Berry phases. Those phases, and the images' and the reversed state's energies, are at (¼, ¼, ¼). The steepest slope is the field along c at which the band's own path would run downhill throughout. Nothing is relaxed in a field, so it only estimates the intrinsic coercive field. Real films switch by nuclei and moving walls, at lower fields. The free path holds no atoms, and its barrier depends on the cell's size. It was searched with PET-MAD, on which its way between the saddles rests. The other methods have only the saddle that is highest in the main one.", "known_errors": ["The checks against measurements give mean differences, for r²SCAN+rVV10 unless another method is named. Our marks were set beforehand. A value's is in brackets, and changes between compositions or stresses have to be within 50% of their size, with 80% going the right way.", "The polarisation by the tetragonal route, against spontaneous ones inferred from Y-doped HfO2 films: 12% off on 3 values (mark 20%). This met our marks.", "That polarisation, against √3 times the remanent one of (111) HfO2 films with Ce, Y or Zr: 2.1 times as large on 5 values (mark 20%); the changes are 46% off; 2 of 2 go the right way. This missed our marks. A remanent value counts only the part of a film that is polar and switches.", "The steepest slope of a uniform reversal's energy against its polarisation, on the route where it's least, against the coercive fields along c of (111) HfO2 films with Ce, Y or Zr: 7.7 times as large on 5 values (mark 50%). This missed our marks. Films switch by nuclei and moving walls.", "Barriers have no measured values. Other dopants weren't checked, nor the effects of vacancies or strain.", "VASP's r²SCAN+rVV10 differs by 4% on 22 barriers (of 74 meV per formula unit on average).", "In undoped crystals, on 24 barriers (of 106 meV per formula unit on average), the differences from the RPA are 5% for r²SCAN+rVV10, 7% for r²SCAN, 5% for PBEsol, 9% for LDA and 12% for HSE06.", "The free path is searched twice, the second time harder, and the lower sound one is kept. ", "Our DFT code warns that the Berry phases' mesh is coarse, but 2×2×4 k-points changed 15 polarisations by 0.3% at most.", "Another quasi-random arrangement of the dopants changed 48 uniform barriers by 11% on average, and 37 meV per formula unit at most."], "starting_state": {"r²SCAN+rVV10": {"a_b_c_A": [5.255, 5.036, 5.065], "angles_deg": [90.2, 90.0, 90.0], "volume_per_cation_site_A3": 33.51, "by_element": {"Sn": {"coordination": 6.5, "bond_A": 2.114, "bader_charge_e": 2.6}, "Hf": {"coordination": 6.8, "bond_A": 2.132, "bader_charge_e": 2.73}, "Zr": {"coordination": 6.8, "bond_A": 2.145, "bader_charge_e": 2.69}, "O": {"coordination": 3.4, "bond_A": 2.136, "bader_charge_e": -1.35}}, "mean_anion_shifts_from_fluorite_A": {"tetragonal_along_a": 0.358, "polar_along_c": 0.28, "antipolar_along_c": 0.284}, "mean_stress_in_the_plane_GPa": 0.0}, "gap_eV": {"r²SCAN+rVV10": 4.31, "HSE06": 5.42}}, "uniform_reversal": {"by the tetragonal structure": {"motion": "The threefold oxygens go back through their fluorite sites, and the same layers end polar.", "barrier_meV_per_formula_unit": {"r²SCAN+rVV10": 60.7, "r²SCAN": 59.2, "PBEsol": 56.9, "LDA": 57.8, "HSE06": 55.7}, "polarisation_uC_per_cm2": {"r²SCAN+rVV10": 52.2, "r²SCAN": 49.6, "PBEsol": 52.8, "LDA": 55.4}, "steepest_slope_as_a_field_there_and_back_MV_per_cm": {"r²SCAN+rVV10": [14.6, 14.4], "r²SCAN": [14.8, 14.4], "PBEsol": [14.0, 13.5], "LDA": [12.9, 14.8]}, "reversed_state's_energy_meV_per_formula_unit": {"r²SCAN+rVV10": 1.3, "r²SCAN": 1.5, "PBEsol": 1.0, "LDA": 1.1}, "r²SCAN+rVV10": {"tetragonal_minimum": "yes", "anions'_mean_travel_against_the_cations_A": 0.561, "effective_charge_of_an_anion_over_that_travel_e": -1.95, "images": {"charge_switched_uC_per_cm2": [0.0, 7.1, 14.2, 22.0, 32.3, 40.0, 50.6, 61.3, 71.4, 81.3, 89.7, 97.2, 104.4], "energy_meV_per_formula_unit": [0.0, 8.8, 29.0, 50.2, 60.4, 57.4, 53.3, 56.8, 60.8, 53.0, 31.9, 10.4, 1.3], "largest_force_left_eV_per_A": 0.04}}, "top": {"r²SCAN+rVV10": {"a_b_c_A": [5.255, 5.036, 5.08], "angles_deg": [90.0, 90.4, 90.0], "volume_per_cation_site_A3": 33.61, "by_element": {"Sn": {"coordination": 5.4, "bond_A": 2.059, "bader_charge_e": 2.59}, "Hf": {"coordination": 6.2, "bond_A": 2.118, "bader_charge_e": 2.73}, "Zr": {"coordination": 6.3, "bond_A": 2.135, "bader_charge_e": 2.69}, "O": {"coordination": 3.1, "bond_A": 2.123, "bader_charge_e": -1.35}}, "mean_anion_shifts_from_fluorite_A": {"tetragonal_along_a": 0.311, "polar_along_c": -0.097, "antipolar_along_c": -0.075}, "mean_stress_in_the_plane_GPa": -0.8}, "gap_eV": {"r²SCAN+rVV10": 4.6, "HSE06": 5.71}}}, "with the layers changing roles": {"motion": "The spacer layers turn polar as the polar ones turn into spacers. Halfway is the Pbcn structure, or the tetragonal one where the antipolar shift vanishes.", "barrier_meV_per_formula_unit": {"r²SCAN+rVV10": 60.3, "r²SCAN": 58.1, "PBEsol": 57.0, "LDA": 56.4, "HSE06": 56.4}, "polarisation_uC_per_cm2": {"r²SCAN+rVV10": 52.1, "r²SCAN": 49.4, "PBEsol": 52.6, "LDA": 55.3}, "steepest_slope_as_a_field_there_and_back_MV_per_cm": {"r²SCAN+rVV10": [13.5, 13.3], "r²SCAN": [13.1, 13.0], "PBEsol": [13.2, 12.7], "LDA": [13.7, 13.4]}, "reversed_state's_energy_meV_per_formula_unit": {"r²SCAN+rVV10": 0.1, "r²SCAN": 0.1, "PBEsol": 0.1, "LDA": 0.1}, "antipolar_shift_near_halfway_A": {"r²SCAN+rVV10": 0.03, "r²SCAN": 0.02, "PBEsol": 0.02, "LDA": 0.01}, "r²SCAN+rVV10": {"anions'_mean_travel_against_the_cations_A": 0.56, "effective_charge_of_an_anion_over_that_travel_e": -1.95, "images": {"charge_switched_uC_per_cm2": [0.0, 8.4, 16.7, 25.7, 36.3, 43.9, 51.3, 60.9, 67.7, 79.6, 88.6, 96.4, 104.1], "energy_meV_per_formula_unit": [0.0, 11.0, 33.7, 53.5, 60.2, 58.8, 57.3, 58.6, 59.9, 51.2, 30.0, 9.5, 0.1], "largest_force_left_eV_per_A": 0.03}}, "top": {"r²SCAN+rVV10": {"a_b_c_A": [5.255, 5.036, 5.076], "angles_deg": [90.4, 90.7, 90.0], "volume_per_cation_site_A3": 33.58, "by_element": {"Sn": {"coordination": 5.7, "bond_A": 2.073, "bader_charge_e": 2.59}, "Hf": {"coordination": 6.1, "bond_A": 2.116, "bader_charge_e": 2.73}, "Zr": {"coordination": 6.4, "bond_A": 2.14, "bader_charge_e": 2.7}, "O": {"coordination": 3.1, "bond_A": 2.124, "bader_charge_e": -1.35}}, "mean_anion_shifts_from_fluorite_A": {"tetragonal_along_a": 0.307, "polar_along_c": 0.079, "antipolar_along_c": 0.075}, "mean_stress_in_the_plane_GPa": -0.8}, "gap_eV": {"r²SCAN+rVV10": 4.57, "HSE06": 5.67}}}, "across the cation planes": {"motion": "The threefold oxygens go on through a plane of cations, by the Pbcm structure. That moves charge the opposite way to the other two routes.", "barrier_meV_per_formula_unit": {"r²SCAN+rVV10": 149.9, "r²SCAN": 164.6, "PBEsol": 153.4, "LDA": 148.8, "HSE06": 182.8}, "polarisation_uC_per_cm2": {"r²SCAN+rVV10": 69.0, "r²SCAN": 70.8, "PBEsol": 68.6, "LDA": 68.0}, "steepest_slope_as_a_field_there_and_back_MV_per_cm": {"r²SCAN+rVV10": [15.3, 15.3], "r²SCAN": [16.1, 16.1], "PBEsol": [15.6, 15.8], "LDA": [16.0, 16.0]}, "reversed_state's_energy_meV_per_formula_unit": {"r²SCAN+rVV10": 0.6, "r²SCAN": 0.8, "PBEsol": 0.5, "LDA": 0.5}, "r²SCAN+rVV10": {"anions'_mean_travel_against_the_cations_A": 0.706, "effective_charge_of_an_anion_over_that_travel_e": -2.04, "images": {"charge_switched_uC_per_cm2": [0.0, 8.3, 19.1, 33.2, 50.5, 69.2, 87.7, 104.9, 118.9, 129.6, 137.9], "energy_meV_per_formula_unit": [0.0, 9.2, 38.6, 83.4, 129.7, 149.9, 130.0, 83.8, 38.9, 9.8, 0.6], "largest_force_left_eV_per_A": 0.03}}, "top": {"r²SCAN+rVV10": {"a_b_c_A": [5.255, 5.036, 4.94], "angles_deg": [90.1, 90.0, 90.0], "volume_per_cation_site_A3": 32.69, "by_element": {"Sn": {"coordination": 5.9, "bond_A": 2.084, "bader_charge_e": 2.58}, "Hf": {"coordination": 6.2, "bond_A": 2.118, "bader_charge_e": 2.72}, "Zr": {"coordination": 6.2, "bond_A": 2.131, "bader_charge_e": 2.68}, "O": {"coordination": 3.1, "bond_A": 2.108, "bader_charge_e": -1.35}}, "mean_anion_shifts_from_fluorite_A": {"tetragonal_along_a": 0.37, "polar_along_c": 0.618, "antipolar_along_c": 0.618}, "mean_stress_in_the_plane_GPa": 0.8}, "gap_eV": {"r²SCAN+rVV10": 4.43, "HSE06": 5.44}}}}, "easiest_uniform_route": {"r²SCAN+rVV10": "with the layers changing roles or by the tetragonal structure (within 2 meV)", "r²SCAN": "with the layers changing roles or by the tetragonal structure (within 2 meV)", "PBEsol": "by the tetragonal structure or with the layers changing roles (within 2 meV)", "LDA": "with the layers changing roles or by the tetragonal structure (within 2 meV)", "HSE06": "by the tetragonal structure or with the layers changing roles (within 2 meV)"}, "lowest_free_path_found": {"search": "PET-MAD relaxed 14 paths, towards 3 reversed states. The one that was kept, by its r²SCAN+rVV10 top, began as the route across the cation planes, taken by single rows of oxygen. It has 8 high summits in PET-MAD, of which r²SCAN+rVV10 refined 1.", "barrier_meV_per_formula_unit": {"r²SCAN+rVV10": 36.5, "r²SCAN": 38.1, "PBEsol": 33.4, "LDA": 35.2, "HSE06": 40.9}, "PET-MAD": {"deepest_well_on_the_way_under_both_polar_states_meV_per_formula_unit": 13}, "r²SCAN+rVV10": {"barrier_eV_per_cell": 1.17, "barrier_over_the_lowest_uniform_one": 0.61, "rows_of_oxygen_at_the_top": {"under a fifth of the way": 0, "on their way": 4, "over four fifths of the way": 4}}, "top": {"r²SCAN+rVV10": {"a_b_c_A": [5.255, 5.036, 5.072], "angles_deg": [87.4, 89.9, 90.0], "volume_per_cation_site_A3": 33.52, "by_element": {"Sn": {"coordination": 6.6, "bond_A": 2.124, "bader_charge_e": 2.59}, "Hf": {"coordination": 6.8, "bond_A": 2.133, "bader_charge_e": 2.73}, "Zr": {"coordination": 6.6, "bond_A": 2.142, "bader_charge_e": 2.69}, "O": {"coordination": 3.4, "bond_A": 2.133, "bader_charge_e": -1.35}}, "mean_anion_shifts_from_fluorite_A": {"tetragonal_along_a": 0.298, "polar_along_c": 0.855, "antipolar_along_c": 0.854}, "mean_stress_in_the_plane_GPa": 0.8}, "gap_eV": {"r²SCAN+rVV10": 4.3, "HSE06": 5.39}}}, "changes": {"from": "Hf0.5Zr0.5O2 with Sn on 6.25% of the cation sites, stress-free", "the barrier to uniform reversal by the tetragonal structure, in meV per formula unit": {"r²SCAN+rVV10": 2.1, "r²SCAN": 1.5, "PBEsol": 2.4, "LDA": 4.1, "HSE06": 2.0, "methods_agree_on_the_sign": "too close to tell"}, "the barrier to uniform reversal with the layers changing roles, in meV per formula unit": "Not compared, as the two cases' bands pass by different structures halfway.", "the barrier to uniform reversal across the cation planes, in meV per formula unit": {"r²SCAN+rVV10": 2.0, "r²SCAN": 2.6, "PBEsol": 1.8, "LDA": 1.7, "HSE06": 2.0, "methods_agree_on_the_sign": "too close to tell"}, "the barrier on the lowest free path found, in meV per formula unit": {"r²SCAN+rVV10": -19.9, "PBEsol": -22.6, "LDA": -20.1, "methods_agree_on_the_sign": "yes"}, "the polarisation that reverses by the tetragonal structure, in μC/cm²": {"r²SCAN+rVV10": 0.0, "r²SCAN": -0.1, "PBEsol": 0.0, "LDA": 0.1, "methods_agree_on_the_sign": "too close to tell"}, "the polarisation that reverses across the cation planes, in μC/cm²": {"r²SCAN+rVV10": 0.0, "r²SCAN": 0.0, "PBEsol": 0.0, "LDA": 0.0, "methods_agree_on_the_sign": "too close to tell"}}, "r²SCAN+rVV10_structure_at_the_top_with_the_layers_changing_roles": {"cell_A": [[10.51, 0.0, 0.0], [0.0, 10.073, 0.0], [-0.116, -0.07, 10.151]], "fractional_positions": {"Sn": "0.0151 0.0028 0.0128; 0.2346 0.4992 0.2658", "Hf": "0.0051 0.0047 0.5128; 0.9905 0.2509 0.7629; 0.0039 0.5041 0.5151; 0.9920 0.7480 0.2643; 0.2592 0.2428 0.5109; 0.2579 0.7418 0.5093; 0.5013 0.2518 0.2646; 0.4923 0.2507 0.7638; 0.5035 0.5050 0.0150; 0.5063 0.5001 0.5113; 0.5011 0.7497 0.2631; 0.7434 0.0027 0.7656; 0.7507 0.2478 0.0111; 0.7545 0.2448 0.5127; 0.7514 0.7494 0.0117", "Zr": "0.9946 0.2471 0.2631; 0.0070 0.5050 0.0091; 0.9939 0.7543 0.7642; 0.2433 0.9989 0.2660; 0.2447 0.0024 0.7612; 0.2552 0.2529 0.0156; 0.2440 0.5014 0.7617; 0.2579 0.7493 0.0143; 0.5019 0.0050 0.0151; 0.5057 0.0014 0.5117; 0.4939 0.7490 0.7633; 0.7481 0.9979 0.2625; 0.7485 0.4990 0.2626; 0.7447 0.5003 0.7658; 0.7537 0.7468 0.5148", "O": "0.1519 0.1286 0.1391; 0.1033 0.1275 0.3891; 0.1489 0.1348 0.6388; 0.0969 0.1337 0.8894; 0.0926 0.3814 0.1511; 0.1586 0.3799 0.4037; 0.0862 0.3892 0.6564; 0.1563 0.3862 0.9029; 0.1534 0.6300 0.1407; 0.1007 0.6270 0.3887; 0.1491 0.6336 0.6378; 0.1015 0.6345 0.8896; 0.0904 0.8803 0.1515; 0.1567 0.8792 0.4034; 0.0878 0.8905 0.6553; 0.1571 0.8866 0.9033; 0.4017 0.1320 0.1383; 0.3540 0.1112 0.3913; 0.3993 0.1185 0.6402; 0.3476 0.1240 0.8896; 0.3453 0.3805 0.1541; 0.4134 0.3532 0.4106; 0.3380 0.3630 0.6530; 0.4061 0.3693 0.9017; 0.4069 0.6344 0.1328; 0.3511 0.6071 0.3867; 0.3993 0.6178 0.6370; 0.3511 0.6208 0.8893; 0.3456 0.8758 0.1510; 0.4080 0.8557 0.4058; 0.3380 0.8630 0.6518; 0.4055 0.8694 0.9007; 0.6521 0.1301 0.1391; 0.6038 0.1284 0.3882; 0.6493 0.1299 0.6384; 0.5972 0.1311 0.8888; 0.5932 0.3847 0.1520; 0.6585 0.3818 0.4027; 0.5888 0.3840 0.6544; 0.6544 0.3850 0.9041; 0.6533 0.6293 0.1391; 0.6013 0.6271 0.3882; 0.6487 0.6284 0.6389; 0.6005 0.6311 0.8908; 0.5930 0.8848 0.1524; 0.6559 0.8815 0.4020; 0.5907 0.8841 0.6541; 0.6556 0.8854 0.9033; 0.9021 0.1082 0.1370; 0.8534 0.1216 0.3892; 0.8991 0.1201 0.6381; 0.8448 0.1325 0.8820; 0.8415 0.3558 0.1553; 0.9085 0.3676 0.4030; 0.8387 0.3654 0.6517; 0.9031 0.3745 0.8993; 0.9027 0.6118 0.1419; 0.8524 0.6222 0.3894; 0.8995 0.6214 0.6392; 0.8512 0.6288 0.8879; 0.8379 0.8523 0.1596; 0.9072 0.8697 0.4016; 0.8393 0.8672 0.6540; 0.9041 0.8785 0.9043"}}, "run_times": ["tighter r²SCAN+rVV10 relaxations of the phases in our DFT code, 7 runs (96 atoms): 61 to 115 s each on 8 vCPUs (AMD EPYC 9755).", "one route's r²SCAN+rVV10 relaxations and elastic bands in our DFT code, with starts and steps from PET-MAD, 3 runs (96 atoms): 734 to 1,499 s each on 8 vCPUs (AMD EPYC 9755).", "a search for paths with PET-MAD, and its r²SCAN+rVV10 saddles in our DFT code, 2 runs (96 atoms): 1,295 to 1,717 s each on 16 vCPUs (AMD EPYC 9755).", "r²SCAN+rVV10 single points in our DFT code, with a search for lower electronic states and Bader charges (96 atoms): 2,727 s on 8 vCPUs (AMD EPYC 9755).", "the phases, bands and saddle relaxed again in r²SCAN, in our DFT code, with steps from PET-MAD (96 atoms): 2,043 s on 8 vCPUs (AMD EPYC 9755).", "tighter r²SCAN relaxations of the phases in our DFT code (96 atoms): 373 s on 8 vCPUs (AMD EPYC 9755).", "r²SCAN single points in our DFT code, with a search for lower electronic states (96 atoms): 1,464 s on 8 vCPUs (AMD EPYC 9755).", "the phases, bands and saddle relaxed again in PBEsol, in our DFT code, with steps from PET-MAD (96 atoms): 1,556 s on 8 vCPUs (AMD EPYC 9755).", "tighter PBEsol relaxations of the phases in our DFT code (96 atoms): 278 s on 8 vCPUs (AMD EPYC 9755).", "PBEsol single points in our DFT code, with a search for lower electronic states (96 atoms): 297 s on 8 vCPUs (AMD EPYC 9755).", "the phases, bands and saddle relaxed again in LDA, in our DFT code, with steps from PET-MAD (96 atoms): 2,114 s on 8 vCPUs (AMD EPYC 9755).", "tighter LDA relaxations of the phases in our DFT code (96 atoms): 216 s on 8 vCPUs (AMD EPYC 9755).", "LDA single points in our DFT code, with a search for lower electronic states (96 atoms): 290 s on 8 vCPUs (AMD EPYC 9755).", "HSE06 single points in our DFT code, with a search for lower electronic states (96 atoms): 80 s on one H100.", "r²SCAN+rVV10 single points in our DFT code, with a search for lower electronic states and Berry phases (96 atoms): 2,524 s on 8 vCPUs (AMD EPYC 9755).", "r²SCAN single points in our DFT code, with a search for lower electronic states and Berry phases (96 atoms): 2,567 s on 8 vCPUs (AMD EPYC 9755).", "PBEsol single points in our DFT code, with a search for lower electronic states and Berry phases (96 atoms): 583 s on 8 vCPUs (AMD EPYC 9755).", "LDA single points in our DFT code, with a search for lower electronic states and Berry phases (96 atoms): 497 s on 8 vCPUs (AMD EPYC 9755)."]}